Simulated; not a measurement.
{"formula": "Fe2Rh5Cu", "space_group": "I4/mmm", "property": "optical response and colour of a metal", "method": {"name": "r²SCAN", "program": "dft", "known_error": "In our tests on 21 metals, its reflectance near 633 nm missed the measured one by 4 percentage points in the median, but by 19 to 28 in copper, TiN and AuAl₂, and in an earlier test by 38 in VN."}, "notes": ["The spectrum is that of independent particles, without local fields or spin–orbit coupling. The free electrons' damping isn't calculated, but taken as 0.1 eV. The transitions between bands are smeared by 0.1 eV, and their lifetimes, which would smooth peaks and dips, are left out.", "A reflectance is a flat surface's at normal incidence, and the colour is that of its mirror reflection in daylight. They and ε are means over polarisations. The film is free-standing and has that mean ε, and the sunlight is AM1.5G. The sphere is far smaller than the wavelength, and a value for a range is a mean over photon energy.", "These are the figures of the magnetic order that is given, and can change much with that order. The plasma energy and colour can be far off if the moments are false.", "The lowest plasmon is taken as the first energy at which ε₁ rises through zero with an ε₂ under 2, or under 5 if that zero is sharp. The strongest peak of energy loss can lie far higher. Over 8 eV ε₁ often grazes zero, so the plasmon can be many eV wide, and another zero could have counted. Its energy hasn't been tested against measurement.", "The remaining notes are on the crystal's structure and ground state.", "r²SCAN puts the magnetic metals Cr, Fe and Co too low in energy beside many of their compounds, so one that has been made can seem unstable, most of all where that element is among its competing phases.", "r²SCAN can give a metal moments that are too large, or that the real one lacks, and can choose the wrong order."], "values": {"unscreened_plasma_energy_of_free_electrons_eV": 5.45, "least_unscreened_plasma_energy_over_polarisations_eV": 5.1, "polarisation_of_plasmon_and_onset": "none, as they are those of the mean ε", "lowest_plasmon_eV": 22.66, "interband_onset_eV": null, "reflectance_percent": {"450 nm": 70, "550 nm": 72, "633 nm": 71, "650 nm": 71}, "permittivity_at_633_nm": {"ε1": -16, "ε2": 36}, "interband_ε2": {"0.5 eV": 130, "0.75 eV": 89, "1 eV": 62, "1.25 eV": 55, "1.5 eV": 45, "2 eV": 35, "3 eV": 15, "5 eV": 5.5}, "plasmonic_quality_−ε1/ε2_at_633_nm": 0.46, "colour_CIELAB": {"L*": 88, "a*": -1, "b*": 2, "C*": 2}, "sunlight_absorbed_by_an_opaque_piece_percent": 27, "daylight_through_a_10_nm_film_percent": 12, "width_of_hyperbolic_range_eV": 0.0, "absorption_of_a_small_sphere_in_water_um2_per_um3": {"400 to 700 nm": 9.5, "700 to 1350 nm": 2.7}, "mean_interband_ε2_from_800_to_2500_nm": 72}, "structure": {"cell": {"a": 5.372, "c": 7.381}, "sites": [["Fe", "4c", 0, 0.5, 0], ["Rh", "2a", 0, 0, 0], ["Rh", "8f", 0.25, 0.25, 0.25], ["Cu", "2b", 0, 0, 0.5]], "relaxed_in": "r²SCAN", "starting_structure": "a calculated one from the Alexandria database"}, "ground_state": {"method": "r²SCAN", "program": "dft", "energy_above_hull_meV_per_atom": 75, "magnetic_order": "ferromagnetic"}, "notes_on_the_results": {"notes": ["The free electrons' plasma energy is 5.45 eV (5.6 across c and 5.1 along c). The mean ε₁ first rises through zero at 8.59 eV, but with an ε₂ of 2.1 that is too damped to count as a plasmon. With such a loss a zero counts only if its width is under a fifth of its energy, and this one's width is 3.68 eV. The lowest zero that is sharp, or has little loss, is the plasmon at 22.66 eV.", "The mean ε₂ of the transitions between bands is already over 1 at 0.3 eV, the lowest energy that is looked at, so no onset is given. A clear window, in which it stays under 1 just above the plasmon, is looked for only where the plasmon lies under 5 eV.", "The absorption of a small sphere of it in water has no strong, clear peak between 0.5 and 5 eV, but rises to 92 μm² per μm³ by 5 eV. The sphere's plasmon needs ε₁ near −3.5 and a small ε₂."]}, "run_times": {"this_property": ["r²SCAN single point with independent-particle optics (8 atoms, 1,024 k-points, 144 bands, k·p interpolation between the k-points, spin-polarised): 5.6 min on 4 vCPUs (AMD EPYC)."]}}